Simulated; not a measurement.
{"material": "HfO2 with Ce on 12.5% of the cation sites, as a (111) film at 0% biaxial strain", "series": ["HfO2 with n Ce on cation sites, in a cell of 32 formula units, as a (111) film at 0% strain: the number n changes", "Fluorite oxides with 4 Ce on cation sites, in a cell of 32 formula units, as a (111) film at 0% strain: the host changes", "HfO2 with 4 X on cation sites, in a cell of 32 formula units, as a (111) film at 0% strain: the element X changes", "HfO2 with 4 Ce on cation sites, in a cell of 32 formula units, as a (111) film: the strain changes"], "method": "Plane-wave PAW DFT in our DFT code, with static nuclei, in a neutral periodic cell of 32 formula units, Hf28Ce4O64. Structures were searched with the learned potential PET-MAD, which also proposed the steps, and relaxed on r²SCAN+rVV10's forces at the k-point (¼, ¼, ¼). Values in r²SCAN, PBEsol and LDA are each relaxed again in that functional, on its own lattice, and HSE06's are single points on the r²SCAN+rVV10 structures. Energies, gaps and charges are taken on four k-points that include Γ, after a search for lower electronic states, which also tries spin in the main method, and in the others if the gap is narrow. A gap is between the last filled and the first empty level there, a defect's included. The smooth cutoff is centred at 570 eV, or 510 eV in HSE06. The film is a bulk cell with no surfaces, whose plane is held at this strain from the same composition's stress-free polar phase (positive is tensile). It can stretch and shear out of that plane. The polar phase's long axis is a, its polar and spacer layers alternate along b, and its polar axis is c. Space groups are those of the pure oxides. Each phase was tested for a plateau by relaxing its atoms further, towards 0.001 eV/Å, and then its cell if they moved, and any fall of over 0.5 meV per formula unit was kept. The cations are in one fixed quasi-random arrangement. Coordinations are Hoppe's effective ones, with their weighted bond lengths. The search for the tetragonal phase leans against forms in which Hf and Zr lose their eighth bond, and of two searches for a sevenfold phase, one that keeps it whole is preferred to one that half collapses. Each rival phase is clamped to the same plane, in the lowest of the orientations that fit it best. The polar phase has the film's named orientation, and is listed again in its own lowest one, which is the fair match for its rivals. Lattices are in the first one's axes. The orientations that are tried follow the pure phase's shape and symmetry, so with dopants or vacancies an untried one can lie lower. The other methods keep the main one's orientations, which needn't be their lowest, as the functionals differ in how far they favour a denser one. A phase that wasn't found may last in an orientation that fits less well. Two cells' levels are lined up by the mean electrostatic potential at their O atoms. There is no vibrational, surface or interface energy.", "known_errors": ["The checks against measurements give mean differences, for r²SCAN+rVV10 unless another method is named. Our marks were set beforehand. A value's is in brackets, and changes between compositions or stresses have to be within 50% of their size, with 80% going the right way.", "The polar phase's lattice constants, against measured ones of HfO2 with Ce, Y or Zr and of ZrO2: 0.6% off on 16 values (mark 1%). This met our marks.", "The HSE06 gap, against a film of Hf0.5Zr0.5O2: 6% too high on 1 value (mark 10%). This met our marks.", "The tetragonal phase's energy over the monoclinic's at 0 K, against the heats of that change in hot HfO2 and ZrO2: 28% too high on 2 values (mark 30%); the change is 98% off. This missed our marks.", "Whether the dopants with which one lab found a high remanent polarisation (Y, La, Sr, Ba, Nd, Sm and Er) favour polar over monoclinic HfO2, at 6.25%, more than those with a low one (Al, Ga, In, Mg, Co and Ni): 42 of 42 pairs go the right way. This met our marks. The order within either group wasn't tested.", "Which way HfO2's phases move with more Y, Sr, Ba, Mg or Ce, against experiment: 5 of 6 go the right way. This met our marks. The wrong one is Mg's.", "Other dopants weren't checked, nor the effects of vacancies or strain.", "VASP's r²SCAN+rVV10 differs by 6% on 23 energies (of 36 meV per formula unit on average).", "In undoped crystals, on 33 energies (of 47 meV per formula unit on average), the differences from the RPA are 6% for r²SCAN+rVV10, 33% for r²SCAN, 13% for PBEsol, 35% for LDA and 50% for HSE06.", "A doped cell's stress-free phases are searched twice, the second time harder. So a lower form may remain.", "Another quasi-random arrangement of the dopants changed 84 energies between phases by 24% on average, and 28 meV per formula unit at most."], "doubts": ["Some of these results are doubtful; see the notes after them."], "energy_over_the_polar_phase_meV_per_formula_unit": {"monoclinic (P2₁/c)": {"r²SCAN+rVV10": 44.3, "r²SCAN": 25.7, "PBEsol": 36.1, "HSE06": 14.1, "methods_agree_on_the_sign": "yes among these, but there is no value in LDA"}, "antipolar orthorhombic (Pbca)": {"r²SCAN+rVV10": -8.2, "r²SCAN": -4.4, "PBEsol": -5.5, "LDA": -6.9, "HSE06": -3.3, "methods_agree_on_the_sign": "yes"}, "tetragonal (P4₂/nmc)": {"r²SCAN+rVV10": 43.0, "r²SCAN": 44.8, "PBEsol": 37.2, "LDA": 31.7, "HSE06": 47.9, "methods_agree_on_the_sign": "yes"}, "best-oriented polar": {"r²SCAN+rVV10": 0.0, "r²SCAN": 0.0, "PBEsol": 0.0, "LDA": 0.0, "HSE06": 0.0, "methods_agree_on_the_sign": "too close to tell"}}, "lowest_of_these": {"r²SCAN+rVV10": "antipolar", "r²SCAN": "antipolar", "PBEsol": "antipolar", "LDA": "antipolar", "HSE06": "antipolar"}, "changes": {"from": "HfO2 with Ce on 12.5% of the cation sites, stress-free", "the monoclinic (P2₁/c) phase's energy over that of the polar phase in the film's named orientation, in meV per formula unit": {"r²SCAN+rVV10": 57.6, "r²SCAN": 57.6, "PBEsol": 68.1, "HSE06": 58.7, "methods_agree_on_the_sign": "yes among these, but there is no value in LDA"}, "the antipolar orthorhombic (Pbca) phase's energy over that of the polar phase in the film's named orientation, in meV per formula unit": {"r²SCAN+rVV10": 0.9, "r²SCAN": 0.9, "PBEsol": 0.8, "LDA": 0.8, "HSE06": 0.0, "methods_agree_on_the_sign": "too close to tell"}, "the tetragonal (P4₂/nmc) phase's energy over that of the polar phase in the film's named orientation, in meV per formula unit": {"methods_agree_on_the_sign": "yes", "note": "In the other case the tetragonal cell has lost many of its eighth bonds."}, "the polar phase's gap, in eV": {"r²SCAN+rVV10": 0.0, "r²SCAN": -0.01, "PBEsol": -0.01, "LDA": -0.01, "HSE06": -0.01, "methods_agree_on_the_sign": "too close to tell"}, "the polar phase's last filled and first empty levels, in eV": {"HSE06": [0.0, -0.01]}}, "phases": {"polar orthorhombic (Pca2₁)": {"search": "PET-MAD relaxed 17 starts, of which 17 kept this phase, and r²SCAN+rVV10 refined 1.", "r²SCAN+rVV10": {"a_b_c_A": [5.268, 5.077, 5.11], "angles_deg": [89.9, 90.0, 90.0], "volume_per_cation_site_A3": 34.18, "by_element": {"Ce": {"coordination": 6.7, "bond_A": 2.268, "bader_charge_e": 2.41}, "Hf": {"coordination": 6.8, "bond_A": 2.136, "bader_charge_e": 2.73}, "O": {"coordination": 3.4, "bond_A": 2.147, "bader_charge_e": -1.35}}, "mean_anion_shifts_from_fluorite_A": {"tetragonal_along_a": 0.341, "polar_along_c": 0.267, "antipolar_along_c": 0.272}, "mean_stress_in_the_plane_GPa": 0.4, "rms_shift_from_the_pure_phase_A": 0.1}, "r²SCAN": {"a_b_c_A": [5.285, 5.089, 5.126], "angles_deg": [89.9, 90.0, 90.0]}, "PBEsol": {"a_b_c_A": [5.262, 5.076, 5.108], "angles_deg": [89.9, 90.0, 90.0]}, "LDA": {"a_b_c_A": [5.214, 5.037, 5.066], "angles_deg": [89.9, 90.0, 90.0]}, "gap_eV": {"r²SCAN": 2.25, "PBEsol": 2.01, "LDA": 2.07, "HSE06": 3.88}}, "monoclinic (P2₁/c)": {"search": "PET-MAD relaxed 18 starts, of which 18 kept this phase, and r²SCAN+rVV10 refined 2.", "r²SCAN+rVV10": {"a_b_c_A": [5.091, 5.199, 5.404], "angles_deg": [85.5, 88.7, 90.6], "volume_per_cation_site_A3": 35.64, "by_element": {"Ce": {"coordination": 6.4, "bond_A": 2.264, "bader_charge_e": 2.42}, "Hf": {"coordination": 6.2, "bond_A": 2.118, "bader_charge_e": 2.73}, "O": {"coordination": 3.1, "bond_A": 2.133, "bader_charge_e": -1.35}}}, "r²SCAN": {"a_b_c_A": [5.102, 5.217, 5.436], "angles_deg": [85.3, 88.6, 90.6]}, "PBEsol": {"a_b_c_A": [5.089, 5.199, 5.405], "angles_deg": [85.4, 88.6, 90.6]}, "gap_eV": {"r²SCAN+rVV10": 2.42, "r²SCAN": 2.39, "PBEsol": 2.14, "HSE06": 3.98}, "last_filled_and_first_empty_levels'_shifts_from_the_polar_phase_eV": {"HSE06": [-0.17, -0.07]}}, "antipolar orthorhombic (Pbca)": {"search": "PET-MAD relaxed 22 starts, of which 22 kept this phase, and r²SCAN+rVV10 refined 2.", "r²SCAN+rVV10": {"a_b_c_A": [5.262, 5.065, 5.109], "angles_deg": [90.0, 90.1, 90.2], "volume_per_cation_site_A3": 34.04, "by_element": {"Ce": {"coordination": 6.8, "bond_A": 2.268, "bader_charge_e": 2.41}, "Hf": {"coordination": 6.8, "bond_A": 2.141, "bader_charge_e": 2.73}, "O": {"coordination": 3.4, "bond_A": 2.151, "bader_charge_e": -1.35}}, "mean_stress_in_the_plane_GPa": 1.3}, "r²SCAN": {"a_b_c_A": [5.274, 5.079, 5.124], "angles_deg": [90.0, 90.1, 90.2]}, "PBEsol": {"a_b_c_A": [5.256, 5.064, 5.106], "angles_deg": [90.0, 90.1, 90.2]}, "LDA": {"a_b_c_A": [5.211, 5.025, 5.063], "angles_deg": [90.0, 90.0, 90.2]}, "gap_eV": {"r²SCAN+rVV10": 2.39, "r²SCAN": 2.34, "PBEsol": 2.1, "LDA": 2.17, "HSE06": 3.97}, "last_filled_and_first_empty_levels'_shifts_from_the_polar_phase_eV": {"HSE06": [-0.1, -0.01]}}, "tetragonal (P4₂/nmc)": {"search": "PET-MAD relaxed 19 starts, of which 19 kept this phase, and r²SCAN+rVV10 refined 3.", "r²SCAN+rVV10": {"a_b_c_A": [5.186, 5.129, 5.116], "angles_deg": [89.2, 90.9, 90.4], "volume_per_cation_site_A3": 34.02, "by_element": {"Ce": {"coordination": 7.6, "bond_A": 2.311, "bader_charge_e": 2.41}, "Hf": {"coordination": 6.7, "bond_A": 2.134, "bader_charge_e": 2.73}, "O": {"coordination": 3.4, "bond_A": 2.152, "bader_charge_e": -1.35}}, "mean_stress_in_the_plane_GPa": 0.0, "rms_shift_from_the_pure_phase_A": 0.4, "share_of_Hf_and_Zr_with_eight_bonds_of_those_that_vacancies_allow": 0.21}, "r²SCAN": {"a_b_c_A": [5.2, 5.142, 5.13], "angles_deg": [89.3, 90.9, 90.4]}, "PBEsol": {"a_b_c_A": [5.179, 5.126, 5.112], "angles_deg": [89.3, 90.9, 90.4]}, "LDA": {"a_b_c_A": [5.135, 5.085, 5.069], "angles_deg": [89.3, 90.9, 90.4]}, "gap_eV": {"r²SCAN+rVV10": 2.27, "r²SCAN": 2.24, "PBEsol": 2.02, "LDA": 2.06, "HSE06": 3.82}, "last_filled_and_first_empty_levels'_shifts_from_the_polar_phase_eV": {"HSE06": [-0.04, -0.1]}}, "non-polar orthorhombic (Pbcn)": {"search": "PET-MAD relaxed 4 starts, of which 0 kept this phase, and r²SCAN+rVV10 refined 1.", "not_found": "In r²SCAN+rVV10 it relaxed to a structure nearer to the monoclinic phase. It ended 0.26 Å rms from the pure monoclinic phase, with 0 atoms over 0.7 Å from its sites, and 46% of the way to the Pbcn phase. That end lies at +40.5 meV per formula unit from the polar phase."}, "best-oriented polar": {"search": "PET-MAD relaxed 22 starts, of which 22 kept this phase, and r²SCAN+rVV10 refined 2.", "r²SCAN+rVV10": {"a_b_c_A": [5.268, 5.077, 5.11], "angles_deg": [89.9, 90.0, 90.0], "volume_per_cation_site_A3": 34.18, "by_element": {"Ce": {"coordination": 6.7, "bond_A": 2.268, "bader_charge_e": 2.41}, "Hf": {"coordination": 6.8, "bond_A": 2.136, "bader_charge_e": 2.73}, "O": {"coordination": 3.4, "bond_A": 2.147, "bader_charge_e": -1.35}}, "mean_stress_in_the_plane_GPa": 0.4}, "r²SCAN": {"a_b_c_A": [5.285, 5.089, 5.126], "angles_deg": [89.9, 90.0, 90.0]}, "PBEsol": {"a_b_c_A": [5.262, 5.076, 5.108], "angles_deg": [89.9, 90.0, 90.0]}, "LDA": {"a_b_c_A": [5.214, 5.037, 5.066], "angles_deg": [89.9, 90.0, 90.0]}, "gap_eV": {"r²SCAN": 2.25, "PBEsol": 2.01, "LDA": 2.07, "HSE06": 3.88}, "last_filled_and_first_empty_levels'_shifts_from_the_polar_phase_eV": {"HSE06": [0.0, 0.0]}}}, "r²SCAN+rVV10_structure_of_the_polar_phase": {"cell_A": [[10.537, 0.009, 0.011], [-0.008, 10.155, 0.011], [-0.008, 0.009, 10.221]], "fractional_positions": {"Ce": "0.0102 0.0001 0.0049; 0.2403 0.5006 0.2544; 0.5100 0.5019 0.5059; 0.4910 0.7532 0.7575", "Hf": "0.0148 0.0089 0.4985; 0.9822 0.2439 0.2517; 0.9833 0.2439 0.7503; 0.0161 0.5093 0.9971; 0.0140 0.5099 0.5038; 0.9827 0.7377 0.2515; 0.9837 0.7409 0.7454; 0.2355 0.0084 0.2521; 0.2300 0.0121 0.7475; 0.2652 0.2381 0.9931; 0.2644 0.2373 0.4999; 0.2325 0.5107 0.7501; 0.2656 0.7394 0.0045; 0.2640 0.7486 0.5022; 0.5189 0.0104 0.9999; 0.5170 0.0141 0.4941; 0.4836 0.2367 0.2414; 0.4841 0.2383 0.7508; 0.5156 0.5038 0.0011; 0.4864 0.7463 0.2508; 0.7346 0.0093 0.2499; 0.7355 0.0132 0.7451; 0.7662 0.2451 0.0011; 0.7693 0.2418 0.4978; 0.7332 0.5103 0.2489; 0.7385 0.5058 0.7524; 0.7649 0.7363 0.9985; 0.7664 0.7435 0.4979", "O": "0.1371 0.1453 0.1276; 0.1161 0.1470 0.3751; 0.1313 0.1464 0.6237; 0.1205 0.1498 0.8699; 0.0623 0.4061 0.1735; 0.1767 0.4080 0.4450; 0.0662 0.4127 0.6850; 0.1835 0.4097 0.9302; 0.1258 0.6508 0.1218; 0.1119 0.6477 0.3805; 0.1318 0.6473 0.6256; 0.1155 0.6430 0.8728; 0.0710 0.9077 0.1965; 0.1839 0.9167 0.4353; 0.0634 0.9122 0.6793; 0.1860 0.9035 0.9219; 0.3841 0.0998 0.1208; 0.3677 0.1061 0.3715; 0.3832 0.1106 0.6202; 0.3674 0.1028 0.8703; 0.3222 0.3312 0.1634; 0.4158 0.3419 0.4048; 0.3241 0.3470 0.6704; 0.4331 0.3372 0.9262; 0.3921 0.6131 0.1233; 0.3660 0.6237 0.3765; 0.3714 0.6115 0.6290; 0.3636 0.6025 0.8813; 0.3151 0.8397 0.1848; 0.4348 0.8471 0.4305; 0.3140 0.8514 0.6739; 0.4286 0.8436 0.9459; 0.6337 0.1434 0.1217; 0.6166 0.1468 0.3706; 0.6348 0.1532 0.6217; 0.6159 0.1424 0.8732; 0.5656 0.4091 0.1787; 0.6849 0.4048 0.4231; 0.5725 0.4073 0.6955; 0.6843 0.4081 0.9334; 0.6352 0.6445 0.1264; 0.6222 0.6524 0.3724; 0.6443 0.6405 0.6266; 0.6221 0.6348 0.8820; 0.5711 0.9113 0.1779; 0.6844 0.9128 0.4262; 0.5700 0.9260 0.6700; 0.6769 0.9008 0.9170; 0.8779 0.1145 0.1313; 0.8669 0.1061 0.3760; 0.8843 0.1078 0.6241; 0.8592 0.1135 0.8711; 0.8160 0.3439 0.1792; 0.9334 0.3425 0.4276; 0.8207 0.3436 0.6737; 0.9329 0.3408 0.9279; 0.8818 0.6059 0.1242; 0.8659 0.6061 0.3745; 0.8849 0.6083 0.6247; 0.8679 0.6012 0.8747; 0.8239 0.8487 0.1678; 0.9317 0.8417 0.4279; 0.8157 0.8435 0.6753; 0.9266 0.8299 0.9195"}}, "notes_on_the_results": {"doubts": ["The cell that is listed as the monoclinic phase is strongly distorted, and lies 41% of the way to the tetragonal phase.", "In LDA, the monoclinic phase relaxed to a structure nearer to the polar phase. It ended 0.37 Å rms from the pure polar phase, with 9 atoms over 0.7 Å from its sites, and 48% of the way to the monoclinic phase.", "The cell that is listed as tetragonal is so only on average. It has distorted with the cell's own period, and only 21% of the Hf and Zr that could have eight bonds keep them. An undistorted tetragonal phase would lie higher."]}, "run_times": ["one phase's search with PET-MAD, and its r²SCAN+rVV10 relaxations in our DFT code, 5 runs (96 atoms): 233 to 681 s each on 4 vCPUs (AMD EPYC).", "one phase's search with PET-MAD, and its r²SCAN+rVV10 relaxations in our DFT code, 5 runs (96 atoms): 189 to 419 s each on 8 vCPUs (AMD EPYC).", "tighter r²SCAN+rVV10 relaxations of the phases in our DFT code, 6 runs (96 atoms): 81 to 124 s each on 8 vCPUs (AMD EPYC 9755, Intel Xeon).", "one phase's r²SCAN+rVV10 relaxations in our DFT code as a clamped film, with starts and steps from PET-MAD, 6 runs (96 atoms): 170 to 861 s each on 8 vCPUs (AMD EPYC 9755, Intel Xeon, Intel Xeon 6975P-C).", "r²SCAN+rVV10 single points in our DFT code, with a search for lower electronic states and Bader charges (96 atoms): 3,021 s on 8 vCPUs (AMD EPYC 9755).", "the phases, bands and saddle relaxed again in r²SCAN, in our DFT code, with steps from PET-MAD (96 atoms): 2,900 s on 8 vCPUs (AMD EPYC 9755).", "tighter r²SCAN relaxations of the phases in our DFT code (96 atoms): 352 s on 8 vCPUs (AMD EPYC 9755).", "r²SCAN single points in our DFT code, with a search for lower electronic states (96 atoms): 1,125 s on 8 vCPUs (AMD EPYC 9755).", "the phases, bands and saddle relaxed again in PBEsol, in our DFT code, with steps from PET-MAD (96 atoms): 2,151 s on 8 vCPUs (AMD EPYC 9755).", "tighter PBEsol relaxations of the phases in our DFT code (96 atoms): 323 s on 8 vCPUs (AMD EPYC 9755).", "PBEsol single points in our DFT code, with a search for lower electronic states (96 atoms): 1,269 s on 8 vCPUs (AMD EPYC 9755).", "the phases, bands and saddle relaxed again in LDA, in our DFT code, with steps from PET-MAD (96 atoms): 3,111 s on 8 vCPUs (AMD EPYC 9755).", "tighter LDA relaxations of the phases in our DFT code (96 atoms): 288 s on 8 vCPUs (AMD EPYC 9755).", "LDA single points in our DFT code, with a search for lower electronic states (96 atoms): 793 s on 8 vCPUs (AMD EPYC 9755).", "HSE06 single points in our DFT code, with a search for lower electronic states, 2 runs (96 atoms): 107 to 115 s each on one H100.", "r²SCAN+rVV10 single points in our DFT code, with a search for lower electronic states (96 atoms): 239 s on 8 vCPUs (AMD EPYC 9755)."]}